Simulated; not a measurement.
{"formula": "Y3BiO7", "space_group": "Cmcm", "property": "band gap", "method": {"name": "HSE06, without phonons or spin–orbit coupling, but for the values that name the coupling", "program": "dft", "known_error": "In our tests on 150 semiconductors to which it gave 1 to 4 eV, HSE06 missed the measured gap by 0.3 eV on average, and was up to about 1 eV too narrow in ionic ones."}, "notes": ["The change that spin–orbit coupling makes to the gap is from HSE06 made self-consistent with it.", "Coordinates of k are in the reciprocal axes of the conventional cell."], "caution": "The crystal's structure or ground state is in some doubt; see the notes after the results.", "structure": {"cell": {"a": 7.518, "b": 10.638, "c": 7.605}, "sites": [["Y", "4a", 0, 0, 0], ["Y", "8g", 0.2339, 0.2644, 0.25], ["Bi", "4b", 0, 0.5, 0], ["O", "4c", 0, 0.1372, 0.25], ["O", "4c", 0, 0.4169, 0.25], ["O", "4c", 0, 0.8689, 0.25], ["O", "16h", 0.2073, 0.3736, 0.53]], "relaxed_in": "r²SCAN", "starting_structure": "a calculated one from the Alexandria database"}, "values": {"band_gap_eV": 2.88, "gap_type": "indirect", "valence_top_at": "zone-boundary point k = (0, 1, 0)", "conduction_bottom_at": "Γ", "least_direct_gap_eV": 3.11, "least_direct_gap_at": "Γ", "band_gap_with_spin_orbit_eV": 2.92, "least_direct_gap_with_spin_orbit_eV": 3.15}, "ground_state": {"method": "r²SCAN", "program": "dft", "energy_above_hull_meV_per_atom": 11, "band_gap_eV": 1.92, "band_gap_with_spin_orbit_eV": 1.95, "magnetic_order": "none"}, "notes_on_the_results": {"notes": ["The remaining notes are on the crystal's structure and ground state.", "The crystal lies 11 meV per atom above another structure of this formula, one built by analogy with a form of Tb₃SbO₇, in space group P-1."]}, "run_times": {"this_property": ["HSE06 single point with band energies, 2 runs (22 atoms, bands at 1 k-point): 23 s (3×3×3 k-mesh) and 32 s (45 k-points) on 16 vCPUs (AMD EPYC).", "HSE06+SOC single point with band energies (22 atoms, 3×3×3 k-mesh, bands at 1 k-point): 98 s on 32 vCPUs (AMD EPYC).", "Together these used 67 vCPU-minutes."]}}